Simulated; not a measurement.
{"formula": "NaAcCoO4", "space_group": "P2_1/m", "property": "effective masses", "method": {"name": "r²SCAN+U without spin–orbit coupling or phonons, as the bare bands' conductivity masses, averaged over each edge's carriers at 300 K", "program": "The DFT code and BoltzTraP2 26.3.1"}, "notes": ["A carrier's mass is the harmonic mean over directions.", "The distance to the next band is the least at one k-point, among the states within 0.1 eV of the edge.", "The masses are averaged over magnetic domains.", "The moments are held in their order, which a real crystal may have lost at 300 K. Another order, even of nearly the same energy, can halve or double a heavy mass.", "Values are capped at 50 mₑ. A heavier mass is only rough, and the interpolation's noise can make it far too light.", "These masses can depend strongly on the U, and with the same U two codes differed by a quarter in one of our tests. Real carriers in such a crystal may hop as small polarons, which are left out.", "The remaining notes are on the crystal's structure and ground state.", "In our tests on oxides, the gap in r²SCAN with a U missed measured ones by 0.5 eV on average, and was about as often too wide as too narrow.", "r²SCAN+U can choose the wrong magnetic order, or give one to a crystal that really has none."], "caution": "Some of these results are doubtful; see the notes after them.", "values": {"electron_mass_mₑ": 23, "electron_masses_by_direction_mₑ": {"at 3° from a": 9.1, "at 3° from the normal to the ab plane": "over 50", "along b": "over 50"}, "electron_density_of_states_mass_mₑ": 15, "effective_density_of_conduction_states_at_300_K_per_cm3": 1.4e+21, "distance_to_the_next_conduction_band_of_its_spin_eV": 0.0, "hole_mass_mₑ": 24, "hole_masses_by_direction_mₑ": {"along b": 18, "at 2° from c": 19, "at 2° from the normal to the bc plane": "over 50"}, "hole_density_of_states_mass_mₑ": 17, "effective_density_of_valence_states_at_300_K_per_cm3": 1.7e+21, "distance_to_the_next_valence_band_of_its_spin_eV": 0.01}, "structure": {"cell": {"a": 6.407, "b": 5.643, "c": 7.123, "beta": 96.49}, "sites": [["Na", "2e", 0.087, 0.25, 0.1505], ["Co", "2e", 0.8216, 0.25, 0.6639], ["Ac", "2e", 0.3106, 0.25, 0.6044], ["O", "2e", 0.0473, 0.25, 0.8338], ["O", "2e", 0.9124, 0.25, 0.4356], ["O", "4f", 0.3524, 0.5031, 0.3224]], "relaxed_in": "r²SCAN+U (U = 2.3 eV on Co)", "starting_structure": "a calculated one from the Alexandria database"}, "ground_state": {"method": "r²SCAN+U", "program": "dft", "energy_above_hull_meV_per_atom": 172, "magnetic_order": "antiferromagnetic"}, "notes_on_the_results": {"notes": ["Electrons: 9.10 mₑ at 3° from a, 85 at 3° from the normal to the ab plane and 110 along b, with a harmonic mean of 23.0. Their density-of-states mass, with all bands and valleys, is 14.5 mₑ. At the edge's own wavevector, the next band of its spin lies 0.04 eV higher. Among the states within 0.1 eV of the edge, that vertical distance falls to zero.", "Holes: 18.3 mₑ along b, 19.1 at 2° from c and 50 at 2° from the normal to the bc plane, with a harmonic mean of 23.6. Their density-of-states mass, with all bands and valleys, is 16.5 mₑ. At the edge's own wavevector, the next band of its spin lies 0.12 eV lower. Among the states within 0.1 eV of the edge, that vertical distance falls to about 0.01 eV.", "The magnetic cell is twice as large as the crystal's primitive cell. That folds the bands, so the next band can be the same one, brought from another wavevector."], "on_the_method": {"known_error": "We have no test on magnets or on bands as narrow as its electrons' and holes', whose masses depend strongly on the functional and the U, and whose real carriers often hop as small polarons."}}, "run_times": {"this_property": ["r²SCAN+U single point with band energies, 4 runs (28 atoms, 80 k-points, spin-polarised): from 3.0 min (bands at 61 k-points) to 10 min (bands at 320 k-points) on 16 vCPUs (Intel Xeon), summing to 27 min.", "BoltzTraP2, band interpolation and Boltzmann transport (28 atoms, 24 bands, 308 irreducible k-points): 9 s on 4 vCPUs (Intel Xeon).", "Together these used 7.1 vCPU-hours."]}}